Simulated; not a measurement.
{"formula": "AgHgSbSe2", "space_group": "P2_1/m", "property": "Seebeck coefficient against doping and temperature", "of": {"carriers": "holes"}, "method": {"name": "Boltzmann equation at a constant relaxation time, on HSE06's bands with spin–orbit coupling, as our own script fitted them to its levels and r²SCAN's", "program": "The DFT code and BoltzTraP2 26.3.1", "known_error": "In our tests on 16 doped crystals with gaps under 1 eV in r²SCAN, it missed 66 measured coefficients by 20 μV/K in the median, and nine in ten by under 70. Our checks add no k-points between the lines that a note describes, so a value can occasionally be off by several times what they show, above all where many bands cross near an edge, as in a supercell."}, "notes": ["Each mass is that of one parabolic band with as many holes and the same conductivity or Seebeck coefficient. Those are of the holes alone, and count the undoped crystal's own among them.", "The values without an axis are for grains of all orientations side by side. In so low a symmetry the axes are the conductivity's principal ones, which are found anew at each doping and temperature.", "While one sign of carrier conducts, the coefficient depends on how the relaxation time changes with energy, and not on its length. The second set of values has scattering in proportion to the density of states, which in doped crystals missed measurements by more, nearly always falling short, and sometimes had the wrong sign.", "Doping only moves the Fermi level in the static crystal's bands, which is crude at 10²¹ per cm³. Phonon drag and polarons are left out, and whether the crystal can be so doped or so heated isn't calculated.", "The remaining notes are on the crystal's structure and ground state.", "r²SCAN+rVV10 puts Cu's and Ag's filled d levels too high, so such a compound's gap is typically 0.6 to 1.1 eV too narrow, and can close."], "caution": "Some of these results are doubtful; see the notes after them.", "structure": {"cell": {"a": 5.651, "b": 5.695, "c": 8.904, "beta": 97.4}, "sites": [["Ag", "2e", 0.074, 0.25, 0.1286], ["Hg", "2e", 0.5443, 0.25, 0.0712], ["Sb", "2e", 0.2049, 0.25, 0.6331], ["Se", "2e", 0.8761, 0.25, 0.3958], ["Se", "2e", 0.9081, 0.25, 0.8275]], "relaxed_in": "r²SCAN+rVV10", "starting_structure": "a calculated one from the Alexandria database"}, "values": {"net_doping_per_cm3": [1e+18, 1e+19, 1e+20, 1e+21], "seebeck_coefficient_microvolt_per_K": {"300 K": [357, 171, 50, null], "600 K": [30, 232, 111, 72], "900 K": [-64, 55, 169, 102]}, "seebeck_coefficient_with_scattering_by_density_of_states_microvolt_per_K": {"300 K": [314, 133, 23, null], "600 K": [286, 201, 44, -25], "900 K": [186, 182, 74, -23]}, "seebeck_coefficient_by_axis_microvolt_per_K": {"best conducting": {"300 K": [355, 170, 49, null], "600 K": [284, 248, 104, 58], "900 K": [-294, 230, 159, 84]}, "second": {"300 K": [353, 168, 49, null], "600 K": [-273, 179, 123, 98], "900 K": [210, -175, 185, 134]}, "third": {"300 K": [377, 188, 56, null], "600 K": [202, 264, 122, 50], "900 K": [145, 205, 177, 73]}}, "conductivity_over_relaxation_time_1e18_per_ohm_m_s": {"300 K": [0.1, 0.98, 8.5, null], "600 K": [0.34, 0.96, 8.1, 50], "900 K": [1.8, 1.9, 7.4, 46]}, "conductivity_over_relaxation_time_by_axis_1e18_per_ohm_m_s": {"best conducting": {"300 K": [0.19, 1.9, 16, null], "600 K": [0.46, 1.8, 15, 74], "900 K": [2.8, 2.7, 13, 67]}, "second": {"300 K": [0.077, 0.74, 6.2, null], "600 K": [0.45, 0.76, 6.1, 56], "900 K": [2.0, 2.5, 6.2, 54]}, "third": {"300 K": [0.032, 0.33, 3.7, null], "600 K": [0.1, 0.36, 3.6, 21], "900 K": [0.52, 0.66, 3.3, 18]}}, "undoped_seebeck_coefficient_microvolt_per_K": {"300 K": null, "600 K": -77, "900 K": -78}, "undoped_seebeck_coefficient_with_scattering_by_density_of_states_microvolt_per_K": {"300 K": 510, "600 K": 285, "900 K": 185}, "undoped_seebeck_coefficient_by_axis_microvolt_per_K": {"best conducting": {"300 K": null, "600 K": -370, "900 K": -304}, "second": {"300 K": null, "600 K": 254, "900 K": 206}, "third": {"300 K": null, "600 K": 129, "900 K": 136}}, "undoped_conductivity_over_relaxation_time_1e18_per_ohm_m_s": {"300 K": 0.0035, "600 K": 0.32, "900 K": 1.8}, "undoped_conductivity_over_relaxation_time_by_axis_1e18_per_ohm_m_s": {"best conducting": {"300 K": 0.0048, "600 K": 0.49, "900 K": 2.9}, "second": {"300 K": 0.0048, "600 K": 0.38, "900 K": 1.9}, "third": {"300 K": 0.0011, "600 K": 0.091, "900 K": 0.51}}, "undoped_carriers_of_each_sign_per_cm3": {"300 K": 2e+16, "600 K": 1.9e+18, "900 K": 1.1e+19}, "fermi_level_below_the_valence_band_top_eV": {"300 K": [-0.04, 0.03, 0.21, null], "600 K": [-0.09, -0.01, 0.19, 0.49], "900 K": [-0.07, -0.04, 0.14, 0.45]}, "conductivity_mass_in_electron_masses": {"300 K": [0.28, 0.29, 0.33, null], "600 K": [0.3, 0.31, 0.35, 0.56], "900 K": [0.34, 0.35, 0.38, 0.61]}, "seebeck_mass_in_electron_masses": {"300 K": [0.35, 0.35, 0.36, null], "600 K": [0.36, 0.37, 0.44, 1.2], "900 K": [0.45, 0.45, 0.56, 1.2]}, "highest_power_factor_over_relaxation_time_1e10_W_per_m_K2_s": {"300 K": 6.8, "600 K": 26, "900 K": 48}, "doping_at_that_power_factor_per_cm3": {"300 K": 5e+20, "600 K": 1e+21, "900 K": 1e+21}, "seebeck_coefficient_at_that_power_factor_microvolt_per_K": {"300 K": 45, "600 K": 72, "900 K": 102}, "with_a_coefficient_of_at_least_100_microvolt_per_K": {"highest_power_factor_over_relaxation_time_1e10_W_per_m_K2_s": {"300 K": 3.0, "600 K": 12}, "doping_at_that_power_factor_per_cm3": {"300 K": 2e+19, "600 K": 2e+20}, "seebeck_coefficient_at_that_power_factor_microvolt_per_K": {"300 K": 137, "600 K": 100}}, "gap_of_these_bands_eV": 0.33}, "ground_state": {"method": "r²SCAN+rVV10", "program": "dft", "energy_above_hull_meV_per_atom": 128, "magnetic_order": "none"}, "notes_on_the_results": {"notes": ["The bands are r²SCAN's, corrected by a fit to HSE06's own levels at 38 k-points. Near the edges the fit misses a point that is left out of it by about 7 meV, on average.", "The bands have a gap of 0.33 eV. HSE06 was made self-consistent on a thin k-mesh, which can widen a narrow gap by about 0.05 eV.", "Within 0.3 eV of their top, the valence bands have maxima at the zone-boundary point k = (0, 0, 0.5) (one valley). Here k is in the reciprocal axes of the conventional cell. Valleys with a barrier of under 15 meV between them count as one. Where two bands cross, the interpolation can make the crossing look like a valley.", "The sums count the calculated bands' states within 1.2 eV of the band edges, with BoltzTraP2's limit on the Fermi function's argument (fd._FD_XMAX) set to 60. For the second set, our script finds the mean squared velocity at each energy in bins of 0.005 meV, on up to eight randomly shifted k-meshes.", "BoltzTraP2 interpolated the bands from 3,084 k-points that symmetry leaves distinct, and misses further points near the edges by about 1 meV. The crystal's lattice planes lie up to 8.8 Å apart, so each k-point near a band edge was put on a line of 16 across the zone, at right angles to those planes. As a check, the sums were repeated with lines of half as many, and with a Fourier series that is smoother from one line to the next, each time with other random shifts. That changes the given tables of Seebeck coefficients and conductivities by 4% or less, with a coefficient's size taken as at least 86 μV/K and at most 500. Any that it changes by over 5%, or doesn't give, is null, as is an axis's coefficient wherever its conductivity is. So is any mass or power factor that rests on one, or itself changes by over 10%, or whose best doping isn't settled.", "The undoped crystal's own electrons and holes change the coefficient by 10 μV/K or more up to 10¹⁹ per cm³ at 600 K and up to 10¹⁹ at 900 K, and the second set's often at heavier doping and lower temperature too. Those values, of which some even have their sign reversed, hang on the gap, and on giving electrons and holes the same relaxation time.", "The undoped values hang on the gap, and the coefficient above all on the assumption that electrons and holes have the same relaxation time. At 600 and 900 K the two sets disagree even in its sign, so the bands alone don't settle it. At 300 K they hold only for a perfect crystal, since a real one's defects can outnumber so few carriers.", "A Seebeck coefficient is also null where the Fermi level would lie over 0.5 eV beyond the gap, which wasn't calculated.", "The highest power factor is sought among the dopings of 10¹⁷ to 10²¹ per cm³ that give the coefficient the carriers' own sign, and leave the Fermi level within 0.5 eV of the gap. At 600 and 900 K it is still rising at one of those limits. At 300 and 600 K its coefficient is under 100 μV/K in size, so the carriers' own conduction of heat would leave a poor thermoelectric.", "The remaining notes are on the crystal's structure and ground state.", "Started from a learned potential's guess instead, DFT relaxes the crystal into another form, with space group P2_1/m and 24.63 Å³ per atom, which is 86 meV per atom lower, and which the energy above the hull doesn't count."]}, "run_times": {"this_property": ["r²SCAN single point, 2 runs (10 atoms): 13 s (36 k-points) and 26 s (140 k-points) on 4 vCPUs (AMD EPYC).", "r²SCAN single point with band energies, 3 runs (10 atoms, 90 k-points): from 22 s (bands at 160 k-points) to 43 s (bands at 83 k-points) on 4 vCPUs, summing to 90 s.", "r²SCAN+SOC single point with band energies, 15 runs (10 atoms, 60 k-points): from 11 s (bands at 8 k-points) to 73 s (bands at 85 k-points) on 16 vCPUs, summing to 7.9 min.", "Gaussian-process model of a hybrid's correction to the bands, 3 runs: 3 s each on 4 vCPUs (AMD EPYC), summing to 9 s.", "HSE06+SOC single point with band energies, 3 runs (10 atoms, 18 k-points, light settings): from 38 s to 63 s (both of those: bands at 9 k-points) on 32 vCPUs (AMD EPYC), summing to 2.6 min.", "r²SCAN+SOC single point with band energies, 27 runs (10 atoms, 60 k-points): from 37 s (bands at 86 k-points) to 3.2 min (bands at 87 k-points) on 16 vCPUs (Intel Xeon), summing to 47 min.", "BoltzTraP2, band interpolation and Boltzmann transport (10 atoms, 7 bands, 3,084 irreducible k-points): 1.7 min on 16 vCPUs (Intel Xeon).", "BoltzTraP2, band interpolation and Boltzmann transport, 2 runs (10 atoms, 7 bands): 77 s (3,084 irreducible k-points) and 80 s (2,093 irreducible k-points) on 4 vCPUs (AMD EPYC).", "BoltzTraP2, band interpolation and search for valleys (10 atoms, 7 bands, 748 irreducible k-points): 27 s on 4 vCPUs (AMD EPYC).", "Together these used 17 vCPU-hours."]}}